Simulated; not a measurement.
{"title": "A matched pair for the selective deposition of Ru: Ru(dmpd)₂, with AcOH as the inhibitor, on Ru(0001) and on Si₃N₄", "precursor": "Ru(dmpd)₂ [bis(2,4-dimethylpentadienyl)ruthenium]", "inhibitor": "AcOH [acetic acid]", "co-reactant": "H₂ [hydrogen]", "series": ["Selective deposition: each precursor, after AcOH [acetic acid], on two surfaces. The first is bare Ru(0001), and the second is amorphous Si₃N₄ with 4.3 NH₂ and 4.3 NH per nm²", "Selective deposition: Ru(dmpd)₂ [bis(2,4-dimethylpentadienyl)ruthenium], after each inhibitor, on two surfaces. The first is bare Ru(0001), and the second is amorphous Si₃N₄ with 4.3 NH₂ and 4.3 NH per nm²"], "method": "Plane-wave PAW DFT, on periodic slabs. Learned potentials quenched any glass and proposed the poses and paths, and r²SCAN+rVV10 refined the lowest, so it gives the structures, bond lengths and charges. The other functionals' energies are single points on those structures, with hybrids only where the slab has a gap. A lower pose or path may exist, and only a few sorts of first reaction were searched. On a layer those were up to three sorts at what is left of the surface, and one attack on the inhibitor.", "known_errors": "Such calculations failed our test of whether they predict a measured selectivity. A kinetic rule, which we fixed beforehand, turned their energies into a call of growth on one surface, on the other, or with no selectivity. It was right for 22 of 50 published cases (44%), where always saying “no selectivity” is right for 25. Of the 25 selective cases it got 6 and had 3 backwards, and it called 9 of the other 25 selective. Where all the functionals agreed it was right for 19 of 38. On 24 further cases it got 11, as does that same guess. This tests the slabs, the energies and that rule together, and says nothing of any one energy's accuracy. The simpler comparisons of rates that are given here weren't tested themselves, and neither they nor the methods' agreement should be read as a forecast of whether or where a film grows. Each surface is one small, ideal patch, which is taken to stay as it is. A rate is that of the most reactive site that was found, however scarce, so a face with few such sites can seem as reactive as one with many. Steps, grain boundaries, dirt, later reactions, the precursor's decomposition in the gas and the growth of nuclei are left out, so a ratio of first steps' rates isn't a film's selectivity. This method's transition states missed our check against measurements: r²SCAN+rVV10 put 18 of 19, mostly of small molecules on silicon and metals, lower against the gas than experiments do, and was off by 0.38 eV on average (76% of their mean size, or 3.7 decades in a rate at 250 °C), and rev-vdW-DF2 by 0.30 eV (59%). A second check judged r²SCAN+rVV10's mean errors by pass marks that we fixed beforehand. Its measurements are mostly of small molecules, and its desorptions mostly of weakly bound ones, near 200 K. The 55 free-energy barriers to desorption from metals were 22% off, mostly too high, which passes, but is no better than guessing one value for all (rev-vdW-DF2 was 30% off, mostly too low, and misses). Without Au and Ag r²SCAN+rVV10's error is 32%, which would miss. The 31 on bare oxides and graphite were 18% off, which passes (rev-vdW-DF2 was 29% off, and misses). The 20 prefactors of desorption were 1.5 decades off, mostly too high, which only just passes, but is no better than guessing one value for all. The 16 free-energy barriers to a first reaction on metals were 26% off, mostly too low, which misses (rev-vdW-DF2 was 26% off, mostly too low, and misses). The 14 free-energy barriers to a layer's decomposition on metals were 51% off, mostly too high, which misses, and is no better than guessing one value for all (rev-vdW-DF2 was 50% off, and misses). The worst was four times too high, in a perfect layer that left its fragments no free site, and 3 more layers gave no value. The 10 chances that a precursor reacts at a collision were 4.2 decades off, too high in 8, which misses, and is no better than guessing one value for all (rev-vdW-DF2 was 4.0 decades off, too high in 8, and misses). About half of those references are our estimates from the dose that saturates a face, whereas the calculation is for its best site. The 12 chances that H₂ or CH₄ reacts at a collision with a metal were 1.6 decades off, too high in 12, which passes (rev-vdW-DF2 was 1.0 decades off, too high in 10, and passes). The 43 full layers' densities were 27% off, which misses. On metals the outcome was right for 42 of 43 molecules that react on heating, and 18 of 27 that leave whole, which misses. Another 5 of its slowest cases hadn't ended. No rate was checked for a precursor of Mo, Ru or Hf, on a native oxide, or for any precursor on a layer. The Si₃N₄ slab isn't in its lowest form. The values here count from the slab as it was prepared, unless they say otherwise.", "definitions": "Energies are electronic ones, in eV, with no zero-point term. A binding energy, a top and a reaction energy count from the surface and the molecule apart, and are negative where they lie lower. A reaction's top is its highest saddle, or what stands in for one, and its products may lie higher still. Its barrier is that top above the whole molecule's bound state, as it's given. No barrier was searched between that state and the gas or a path's start, so the desorption barrier is taken as the binding's size. A reaction's values are those of the site where its path was followed, and its product may lie lower at another. A table of the fastest reaction's rates takes each method's own fastest at each temperature. But on a layer each reaction's way in from the gas was followed too, and gives the top where it's the harder step. A layer's loss counts from the intact layer, with any co-reactant apart. It's that of one of the better-held molecules, so a weaker one may go sooner, and the last ones later. A method that has no value for it is given r²SCAN+rVV10's in the fates. Those and the uptakes are a freshly dosed layer's, before any co-reactant. A star marks what is bound to the surface, and ·H a molecule or ligand that has taken up a hydrogen.", "rates": {"about": "Rates are by transition-state theory, from each named method's energies on r²SCAN+rVV10's structures, with a value for each temperature. The spread is the range of the methods' logarithms. rev-vdW-DF2 and optB88-vdW are close kin, so their agreement shows little. Gases are ideal, with their translation, rigid rotation, symmetry number and spin. Calculated vibrations are r²SCAN+rVV10's harmonic ones, of the whole molecule and of the surface's light atoms that it engages. A small imaginary one counts as real, and any under 50 cm⁻¹ is raised to that. Estimated vibrations come from a rule of ours, which turns a gas's rigid motions into soft vibrations and is fitted to calculated ones, so their prefactors are only typical ones. On 919 calculated states, most of them outside that fit, it misses the free energy's thermal part by 12% on average (about 13-fold in a rate at 280 °C), and by far more with bulky ligands, so it's shifted to match a like calculated state where there is one. For a bulky precursor that is bonded or reacting on an insulator's layer, that shift instead comes from fits of ours to how tightly its structure is held, made on about 4,000 calculated states. With each face left out in turn, they miss those states' thermal part by 5% on average (about threefold in a rate at 250 °C). They're less sure in the most crowded states, and at a top that is no saddle. On a conductor's layer the same fits are used, and are less sure, since they were made on insulators. They're corrected there by half of their mean miss on the clean face, for that precursor or else for others. Every site is taken to cover 0.2 nm², to match the calculated one, to ignore its neighbours and to trap each molecule that strikes it while it's empty. Desorption follows from that by detailed balance. “At once” marks a constant over kT/h, about 10¹³ s⁻¹, where this theory fails and no spread is given. A reaction's rate is how fast an unreacted site is converted for good, if that were its only reaction. A product can fall back until its by-product leaves, or until a further step uses it up, which is assumed to take a second. Only the time that a site spends unreacted is counted, so a rate can exceed that step's. A layer's group that leaves as a molecule counts as lost only once it's in the gas. An H atom that splits off an arriving molecule on a metal is assumed not to return. The rate includes the wait for a molecule, so it can't exceed the collisions, and methods that all reach that limit may still differ on the barrier. Tunnelling, other conformers and a weakly bound molecule's free gliding are left out, so the spread isn't the whole error. These are single steps on an ideal face, and not rates of growth.", "celsius": [150, 250, 350], "pressures_Pa": {"precursor": 10, "inhibitor": 100, "co-reactant": 100}}, "surfaces": {"Ru(0001)": {"is": "bare Ru(0001)", "work_function_eV": {"r²SCAN+rVV10": 5.15}}, "Si₃N₄": {"is": "amorphous Si₃N₄ with 4.3 NH₂ and 4.3 NH per nm²", "note": "This is one patch of 1.2 nm² of one glass, whose sites differ from each other and from other patches'. Its top has tetrahedra that share an edge, which may be unusually reactive.", "slab's_band_edges_from_the_vacuum_eV": {"r²SCAN+rVV10": {"highest_filled": -4.53, "lowest_empty": -0.76}, "HSE06-D3(BJ)": {"highest_filled": -5.15, "lowest_empty": -0.75}}}}, "precursor_on_the_clean_surfaces": {"Ru(0001)": {"cell": "1.01 nm², 64 atoms before the gas, 3×3 k-points and 510 eV", "doubts": ["Some of these results are doubtful; see the notes after them."], "whole_molecule": {"held_by": "3 bonds between its Ru and the face's Ru and 8 bonds between its C and the face's Ru", "shortest_distances_Å": {"its Ru to the face's Ru": 2.62, "its C to the face's Ru": 2.16}, "its_most_stretched_bond": "Ru–C, by 91%", "bader_charge_of_the_bound_molecule_e": -0.93, "binding_energy_eV": {"r²SCAN+rVV10": -3.71, "rev-vdW-DF2": -3.01, "optB88-vdW": -2.71, "spread": "1.00 eV (27%)"}, "vibrations": "calculated", "desorption": {"log10_prefactor_per_second_at_250_C": 19.7, "log10_rate_constant_per_second": {"r²SCAN+rVV10": [-27.1, -18.2, -12.1], "rev-vdW-DF2": [-18.8, -11.4, -6.5], "optB88-vdW": [-15.1, -8.5, -4.0], "spread": [12.0, 9.7, 8.1]}}}, "fastest_reaction_by_r²SCAN+rVV10_at_250_C": {"equation": "Ru(dmpd)₂ → C₁₄H₂₁Ru* + H*, by C–H scission", "doubts": ["Some of these results are doubtful; see the notes after them."], "sort": "scission of one of its C–H bonds", "lengths_at_its_top_Å": {"C–H, parting": 1.42}, "bader_charge_of_the_gas's_atoms_at_its_end_e": -1.31, "reaction_energy_eV": {"r²SCAN+rVV10": -4.45, "rev-vdW-DF2": -3.7, "optB88-vdW": -3.37, "spread": "1.08 eV (24%)"}, "vibrations": "calculated", "notes_on_the_results": {"doubts": ["On its path the molecule comes near its periodic image, so the values include that contact.", "Its reaction energy is that of a lower form of the product, to which no way was calculated."]}}, "notes_on_the_results": {"doubts": ["The bound molecule comes within 2.5 Å of its periodic image, so its energy includes that contact.", "The bound molecule has a bond far longer than in the gas (Ru–C, by 91%), so it's only loosely called whole. Its binding, and the barriers that count from it, are those of a molecule that has already opened or partly come apart."]}}, "Si₃N₄": {"cell": "1.16 nm², 105 atoms before the gas, 1×1 k-points and 510 eV", "whole_molecule": {"held_by": "no bond or hydrogen bond, going by distances", "shortest_distances_Å": {"its C to the face's H": 2.33}, "bader_charge_of_the_bound_molecule_e": 0.01, "binding_energy_eV": {"r²SCAN+rVV10": -0.9, "rev-vdW-DF2": -0.74, "optB88-vdW": -1.03, "HSE06-D3(BJ)": -1.01, "ωB97M-V": -1.03, "spread": "0.29 eV (32%)"}, "vibrations": "calculated", "desorption": {"log10_prefactor_per_second_at_250_C": 17.7, "log10_rate_constant_per_second": {"r²SCAN+rVV10": [8.4, 10.2, 11.4], "rev-vdW-DF2": [10.2, 11.7, 12.6], "optB88-vdW": [6.8, 8.9, 10.3], "HSE06-D3(BJ)": [7.0, 9.1, 10.4], "ωB97M-V": [6.9, 9.0, 10.3], "spread": [3.4, 2.8, 2.3]}}}, "fastest_reaction_by_r²SCAN+rVV10_at_250_C": {"equation": "N–H* + Ru(dmpd)₂ → N–Ru(dmpd)* + Hdmpd", "doubts": ["Its rate, and any one energy for its whole equation, let the by-product leave as the product takes its settled form, which has more bonds to the face. No barrier to that was searched for, so the rate is an upper limit."], "sort": "exchange of its dmpd with the face's N–H", "lengths_at_its_top_Å": {"N–H, parting": 1.34, "H–C, forming": 1.38, "Ru–N, forming": 2.14}, "reaction_energy_with_the_by_product_in_the_gas_eV": {"r²SCAN+rVV10": 0.68, "rev-vdW-DF2": 0.73, "optB88-vdW": 0.5, "HSE06-D3(BJ)": 0.46, "ωB97M-V": 0.59, "spread": "0.27 eV (40%)"}, "vibrations": "calculated", "log10_prefactor_per_second_at_250_C": 11.7}}}, "inhibitor_on_the_clean_surfaces": {"Ru(0001)": {"cell": "1.01 nm², 64 atoms before the gas, 3×3 k-points and 540 eV", "whole_molecule": {"held_by": "1 bond between its O and the face's Ru", "shortest_distances_Å": {"its O to the face's Ru": 2.15}, "its_most_stretched_bond": "O–H, by 4%", "bader_charge_of_the_bound_molecule_e": -0.04, "binding_energy_eV": {"r²SCAN+rVV10": -1.11, "rev-vdW-DF2": -0.92, "optB88-vdW": -0.95, "spread": "0.19 eV (17%)"}, "vibrations": "calculated", "desorption": {"log10_prefactor_per_second_at_250_C": 16.7, "log10_rate_constant_per_second": {"r²SCAN+rVV10": [4.2, 6.6, 8.2], "rev-vdW-DF2": [6.4, 8.4, 9.7], "optB88-vdW": [6.1, 8.1, 9.5], "spread": [2.2, 1.8, 1.5]}}}, "fastest_reaction_by_r²SCAN+rVV10_at_250_C": {"equation": "AcOH → OAc* + H*, by O–H scission", "doubts": ["Some of these results are doubtful; see the notes after them."], "sort": "scission of its O–H bond", "lengths_at_its_top_Å": {"O–H, parting": 1.25}, "bader_charge_of_the_gas's_atoms_at_its_end_e": -0.89, "vibrations": "calculated and estimated", "log10_prefactor_per_second_at_250_C": 12.8, "notes_on_the_results": {"doubts": ["Its reaction energy is that of a lower form of the product, to which no way was calculated."]}}, "other_reactions": [{"equation": "AcOH → C₂H₃O₂* + H*, by C–H scission", "doubts": ["Some of these results are doubtful; see the notes after them."], "notes_on_the_results": {"doubts": ["Its reaction energy is that of a lower form of the product, to which no way was calculated."]}}]}, "Si₃N₄": {"cell": "1.16 nm², 105 atoms before the gas, 1×1 k-points and 540 eV", "whole_molecule": {"held_by": "1 hydrogen bond between its H and the face's N and 2 hydrogen bonds between its O and the face's H", "shortest_distances_Å": {"its H to the face's N": 1.56, "its O to the face's H": 1.89}, "its_most_stretched_bond": "O–H, by 8%", "bader_charge_of_the_bound_molecule_e": -0.1, "binding_energy_eV": {"r²SCAN+rVV10": -1.02, "rev-vdW-DF2": -0.93, "optB88-vdW": -1.04, "HSE06-D3(BJ)": -1.05, "ωB97M-V": -0.95, "spread": "0.12 eV (12%)"}, "vibrations": "calculated", "desorption": {"log10_prefactor_per_second_at_250_C": 18.2, "log10_rate_constant_per_second": {"r²SCAN+rVV10": [6.9, 9.0, 10.5], "rev-vdW-DF2": [7.9, 9.9, 11.2], "optB88-vdW": [6.6, 8.9, 10.3], "HSE06-D3(BJ)": [6.5, 8.8, 10.3], "ωB97M-V": [7.8, 9.8, 11.1], "spread": [1.4, 1.1, 0.9]}}}, "fastest_reaction_by_r²SCAN+rVV10_at_250_C": {"equation": "NH₂* + AcOH → OAc* + NH₃", "doubts": ["Some of these results are doubtful; see the notes after them."], "sort": "condensation of its O–H with the face's N–H group", "lengths_at_its_top_Å": {"O–H, parting": 1.55, "H–N, forming": 1.07, "Si–O, forming": 2.17}, "reaction_energy_with_the_by_product_in_the_gas_eV": {"r²SCAN+rVV10": -0.68, "rev-vdW-DF2": -0.58, "optB88-vdW": -0.68, "HSE06-D3(BJ)": -0.63, "ωB97M-V": -0.69, "spread": "0.11 eV (16%)"}, "desorption_barrier_of_the_by_product_eV": {"r²SCAN+rVV10": 0.33, "rev-vdW-DF2": 0.28, "optB88-vdW": 0.34, "HSE06-D3(BJ)": 0.29, "ωB97M-V": 0.34, "spread": "0.06 eV (18%)"}, "vibrations": "calculated and estimated", "log10_prefactor_per_second_at_250_C": 13.3, "notes_on_the_results": {"doubts": ["Its top has no imaginary vibration among the atoms that were moved, so it's very flat, or needs more of the face to move."]}}, "other_reactions": [{"equation": "AcOH → OAc* + H*, by O–H scission, opening one of the face's Si–N bonds", "notes_on_the_results": {"doubts": ["At 250 °C its product mostly falls back."]}}]}}, "inhibitor_layers": {"Ru(0001)": {"form": "a layer of C₂H₃O₂ from AcOH, held by O–Ru bonds (AcOH → C₂H₃O₂* + ½ H₂)", "molecules_in_the_cell": 12, "molecules_per_nm2": 7.6, "height_Å": 4.6, "bonds_to_the_face": {"O–Ru": {"for_each_molecule": 2.0, "mean_Å": 2.08}}, "share_of_the_face_hidden_from_above": 0.99, "widest_opening_from_above_Å": 0.4, "widest_opening_with_one_missing_Å": 2.1, "energy_of_adding_the_first_eV": {"r²SCAN+rVV10": -1.55, "rev-vdW-DF2": -1.35, "optB88-vdW": -1.44, "spread": "0.20 eV (13%)"}, "loss_by_heat": {"equation": "C₂H₃O₂* → C₂H₃O* + O*", "doubts": ["An acid's layer on a metal may also decompose by C–H scission, which wasn't searched, and so may go far sooner than this.", "Some of these results are doubtful; see the notes after them."], "reaction_energy_eV": {"r²SCAN+rVV10": 2.07, "rev-vdW-DF2": 2.01, "optB88-vdW": 2.04, "spread": "0.06 eV (3%)"}, "vibrations": "calculated and estimated", "log10_rate_of_crossing_its_top_per_molecule_per_second": {"r²SCAN+rVV10": [-19.1, -12.9, -8.7], "rev-vdW-DF2": [-18.3, -12.3, -8.2], "optB88-vdW": [-19.3, -13.0, -8.8], "spread": [1.0, 0.7, 0.6]}, "notes_on_the_results": {"doubts": ["By r²SCAN+rVV10 at 250 °C its product mostly falls back, so its rate of crossing is an upper limit on its decomposing by this path.", "In C₂H₃O₂* → C₂H₃O* + O* nothing was followed to the gas. Its products lie where the path ended, which may be far above their lowest places. So the molecule may decompose nearly as fast as it crosses that top."]}}, "loss_by_H₂": {"equation": "C₂H₃O₂* + H₂ → AcOH + H*", "doubts": ["Some of these results are doubtful; see the notes after them."], "reaction_energy_with_the_by_product_in_the_gas_eV": {"r²SCAN+rVV10": 1.78, "rev-vdW-DF2": 1.55, "optB88-vdW": 1.76, "spread": "0.23 eV (13%)"}, "vibrations": "calculated", "notes_on_the_results": {"doubts": ["This is of H₂'s binding. The face has rearranged under the bound molecule, in that 1 of its Ru–O bonds parted. The binding includes that, and no barrier to it was searched for."]}}}, "Si₃N₄": {"form": "a layer of C₂H₃O₂ from AcOH, held by O–Si bonds, in place of some of the face's NH₂ (AcOH + NH₂* → C₂H₃O₂* + NH₃)", "molecules_in_the_cell": 5, "molecules_per_nm2": 4.3, "height_Å": 2.9, "bonds_to_the_face": {"O–Si": {"for_each_molecule": 1.0, "mean_Å": 1.67}}, "hydrogen_bonds": {"the face's N–H to its O": {"for_each_molecule": 0.6, "mean_Å": 2.16}}, "share_of_the_face_hidden_from_above": 0.73, "widest_opening_from_above_Å": 3.4, "widest_opening_with_one_missing_Å": 3.4, "face's_protons_left_in_the_cell": {"N–H": 5}, "energy_of_adding_the_first_eV": {"r²SCAN+rVV10": -0.74, "rev-vdW-DF2": -0.68, "optB88-vdW": -0.79, "HSE06-D3(BJ)": -0.7, "ωB97M-V": -0.77, "spread": "0.11 eV (15%)"}, "loss_by_heat": {"equation": "C₂H₃O₂* + H* → AcOH", "doubts": ["Some of these results are doubtful; see the notes after them."], "note": "In r²SCAN+rVV10 its top is crossed far faster than this, and the rate is set by the escape of what leaves.", "reaction_energy_with_the_by_product_adsorbed_eV": {"r²SCAN+rVV10": 1.95, "rev-vdW-DF2": 1.85, "optB88-vdW": 1.94, "HSE06-D3(BJ)": 1.97, "ωB97M-V": 2.05, "spread": "0.20 eV (10%)"}, "reaction_energy_with_the_by_product_in_the_gas_eV": {"r²SCAN+rVV10": 4.13, "rev-vdW-DF2": 3.84, "optB88-vdW": 4.05, "HSE06-D3(BJ)": 4.16, "ωB97M-V": 4.24, "spread": "0.40 eV (10%)"}, "vibrations": "calculated", "log10_rate_per_molecule_per_second": {"r²SCAN+rVV10": [-30.1, -20.9, -14.6], "rev-vdW-DF2": [-26.7, -18.1, -12.3], "optB88-vdW": [-29.2, -20.1, -14.0], "HSE06-D3(BJ)": [-30.4, -21.1, -14.9], "ωB97M-V": [-31.4, -21.9, -15.5], "spread": [4.7, 3.8, 3.2]}, "notes_on_the_results": {"doubts": ["One of its bonds parts where no saddle was located, so its saddle is that of another stage.", "Its saddle is very loose, or another motion's.", "The layer is crowded, in that its weakest molecule gains 0.3 eV less than a lone one in r²SCAN+rVV10. Any one molecule's loss can relieve that, so a fast loss may only thin the layer."]}}, "loss_by_H₂": {"equation": "C₂H₃O₂* + H₂ → AcOH + H*", "doubts": ["Some of these results are doubtful; see the notes after them."], "reaction_energy_with_the_by_product_in_the_gas_eV": {"r²SCAN+rVV10": 1.1, "rev-vdW-DF2": 0.97, "optB88-vdW": 1.14, "HSE06-D3(BJ)": 0.94, "ωB97M-V": 1.13, "spread": "0.20 eV (18%)"}, "vibrations": "calculated", "notes_on_the_results": {"doubts": ["The layer is crowded, in that its weakest molecule gains 0.3 eV less than a lone one in r²SCAN+rVV10. Any one molecule's loss can relieve that, so a fast loss may only thin the layer."]}}}}, "precursor_on_a_full_layer": {"Ru(0001)": {"cell": "1.57 nm², with 184 atoms in the slab and its layer, 2×2 k-points and a cutoff of 540 eV", "whole_molecule": {"held_by": "no bond or hydrogen bond, going by distances", "shortest_distances_Å": {"its H to an inhibitor's H": 2.27}, "height_of_its_Ru_above_the_undisturbed_layer's_highest_heavy_atom_Å": 4.6, "bader_charge_of_the_bound_molecule_e": 0.01, "binding_energy_eV": {"r²SCAN+rVV10": -0.53, "rev-vdW-DF2": -0.44, "optB88-vdW": -0.67, "spread": "0.23 eV (43%)"}, "vibrations": "estimated", "desorption": {"log10_rate_constant_per_second": {"r²SCAN+rVV10": ["at once", "at once", "at once"], "rev-vdW-DF2": ["at once", "at once", "at once"], "optB88-vdW": [12.3, "at once", "at once"]}}}}, "Si₃N₄": {"cell": "1.16 nm², with 125 atoms in the slab and its layer, 1×1 k-points and a cutoff of 540 eV", "whole_molecule": {"held_by": "no bond or hydrogen bond, going by distances", "shortest_distances_Å": {"its H to an inhibitor's O": 2.38}, "height_of_its_Ru_above_the_undisturbed_layer's_highest_heavy_atom_Å": 1.9, "bader_charge_of_the_bound_molecule_e": 0.03, "binding_energy_eV": {"r²SCAN+rVV10": -0.81, "rev-vdW-DF2": -0.67, "optB88-vdW": -1.03, "HSE06-D3(BJ)": -0.77, "ωB97M-V": -0.95, "spread": "0.36 eV (44%)"}, "vibrations": "estimated", "desorption": {"log10_prefactor_per_second_at_250_C": 18.9, "log10_rate_constant_per_second": {"r²SCAN+rVV10": [10.6, 12.2, "at once"], "rev-vdW-DF2": [12.3, "at once", "at once"], "optB88-vdW": [8.0, 10.1, 11.5], "HSE06-D3(BJ)": [11.1, 12.6, "at once"], "ωB97M-V": [8.9, 10.9, 12.1], "spread": [4.3, null, null]}}}, "fastest_reaction_by_r²SCAN+rVV10_at_250_C": {"equation": "N–H* + Ru(dmpd)₂ → N–Ru(dmpd)* + Hdmpd", "doubts": ["Its way in between the inhibitors wasn't followed all the way from the gas, and may have a higher point."], "sort": "exchange of its dmpd with the face's N–H", "lengths_at_its_top_Å": {"N–H, parting": 1.51, "H–C, forming": 1.38, "Ru–N, forming": 2.32}, "reaction_energy_with_the_by_product_in_the_gas_eV": {"r²SCAN+rVV10": 1.63, "rev-vdW-DF2": 1.73, "optB88-vdW": 1.39, "HSE06-D3(BJ)": 1.61, "ωB97M-V": 1.53, "spread": "0.34 eV (21%)"}, "desorption_barrier_of_the_by_product_eV": "The products lie under 0.1 eV higher apart than where the path ended, which may be a strained state.", "vibrations": "estimated", "log10_prefactor_per_second_at_250_C": 12.5}}}, "precursor_on_a_layer_with_one_molecule_missing": {"Ru(0001)": {"cell": "1.57 nm², with 177 atoms in the slab and its layer, 2×2 k-points and a cutoff of 540 eV", "whole_molecule": {"held_by": "no bond or hydrogen bond, going by distances", "shortest_distances_Å": {"its C to an inhibitor's H": 2.63}, "height_of_its_Ru_above_the_undisturbed_layer's_highest_heavy_atom_Å": 3.6, "bader_charge_of_the_bound_molecule_e": 0.01, "binding_energy_eV": {"r²SCAN+rVV10": -0.6, "rev-vdW-DF2": -0.49, "optB88-vdW": -0.75, "spread": "0.26 eV (43%)"}, "vibrations": "estimated", "desorption": {"log10_rate_constant_per_second": {"r²SCAN+rVV10": ["at once", "at once", "at once"], "rev-vdW-DF2": ["at once", "at once", "at once"], "optB88-vdW": [11.4, 12.8, "at once"]}}}, "fastest_reaction_by_r²SCAN+rVV10_at_250_C": {"equation": "Ru(dmpd)₂ → C₁₄H₂₁Ru* + H*, by C–H scission", "doubts": ["Some of these results are doubtful; see the notes after them."], "sort": "scission of one of its C–H bonds", "lengths_at_its_top_Å": {"C–H, parting": 1.82}, "reaction_energy_eV": {"r²SCAN+rVV10": 0.45, "rev-vdW-DF2": 0.72, "optB88-vdW": 0.43, "spread": "0.29 eV (64%)"}, "vibrations": "estimated", "log10_prefactor_per_second_at_250_C": 12.8, "notes_on_the_results": {"doubts": ["By r²SCAN+rVV10 at 250 °C its H could return within a second, so its rate holds only if that H is carried off.", "Its product has a RuC₁₄H₂₁ with no bond to the face or the layer. Whether that would stay wasn't calculated."]}}}, "Si₃N₄": {"cell": "1.16 nm², with 121 atoms in the slab and its layer, 1×1 k-points and a cutoff of 540 eV", "whole_molecule": {"held_by": "no bond or hydrogen bond, going by distances", "shortest_distances_Å": {"its H to an inhibitor's O": 2.32}, "height_of_its_Ru_above_the_undisturbed_layer's_highest_heavy_atom_Å": 1.3, "bader_charge_of_the_bound_molecule_e": 0.03, "binding_energy_eV": {"r²SCAN+rVV10": -0.89, "rev-vdW-DF2": -0.71, "optB88-vdW": -1.08, "HSE06-D3(BJ)": -0.87, "ωB97M-V": -1.06, "spread": "0.37 eV (42%)"}, "vibrations": "estimated", "desorption": {"log10_prefactor_per_second_at_250_C": 18.9, "log10_rate_constant_per_second": {"r²SCAN+rVV10": [9.7, 11.5, 12.7], "rev-vdW-DF2": [11.8, "at once", "at once"], "optB88-vdW": [7.4, 9.6, 11.1], "HSE06-D3(BJ)": [9.9, 11.7, 12.8], "ωB97M-V": [7.6, 9.8, 11.2], "spread": [4.4, null, null]}}}, "fastest_reaction_by_r²SCAN+rVV10_at_250_C": {"equation": "N–H* + Ru(dmpd)₂ → N–Ru(dmpd)* + Hdmpd", "sort": "exchange of its dmpd with the face's N–H", "lengths_at_its_top_Å": {"N–H, parting": 1.46, "H–C, forming": 1.41, "Ru–N, forming": 2.39}, "reaction_energy_with_the_by_product_in_the_gas_eV": {"r²SCAN+rVV10": 1.2, "rev-vdW-DF2": 1.27, "optB88-vdW": 0.94, "HSE06-D3(BJ)": 1.12, "ωB97M-V": 1.12, "spread": "0.33 eV (28%)"}, "desorption_barrier_of_the_by_product_eV": "The products lie under 0.1 eV higher apart than where the path ended, which may be a strained state.", "vibrations": "estimated", "log10_prefactor_per_second_at_250_C": 13.1}}}, "comparison": {"about": "These are calculated steps on ideal slabs, and no forecast of whether or where a film grows, even where the methods agree. A rule that we built on such steps called 22 of 50 published cases of selective deposition rightly (44%), where always saying “no selectivity” gets 25. What follows comes from the same states as the rates above. The precursor's uptake is how often an empty site gains it for at least a second. Where the bound molecule stays that long, every collision is assumed to count, less any that a calculated saddle before that state turns back. Otherwise it's the collisions times the chance of its likeliest reaction that leaves its central atom there. It has a range where a product can fall back or carry that atom off, or where the whole molecule, if it ignored its neighbours, would fill most sites but leaves within a second, as the further step that uses that state up takes a second or no time. Where r²SCAN+rVV10 has a by-product leave within that second, its calculated exit is the further step, and gives no range. By our own criterion the inhibitor stays where a lone molecule takes the layer's form within 100 s at 100 Pa, and then can't return to the gas within a second. A form that loses an H to a metal, or an acidic one to a bare metallic nitride's N or a metal's adsorbed O (whose hop to the metal is assumed), stays instead unless it's over 0.2 eV uphill in free energy, with that H adsorbed or gone as H₂ at 0.1 Pa, and always where we lack the H's energy. The layer is then taken to be complete, unless heat removes one of its molecules, or takes one over the top of a scission on a metal (other than a β hydrogen's), within a second, which may only thin it, and the precursor then has no rate. Nor has it where a form that wouldn't last crosses such a top, or loses one of two fragments other than H, sooner than it returns to the gas. Otherwise, where no form stays the surface is taken to be clean, though a few molecules may still break there, and where only another form does, whose layer wasn't calculated, the precursor has no rate. A layer is full by our own cut-off on what a further molecule gains, and a missing molecule's site is as it was before the inhibitor came. Further bonds, cross-links and reactions of a molecule's leftover ligands are left out, and only a few sorts of loss were searched. A form that has given off a by-product is assumed not to return, though on a hydroxylated oxide it might, by taking a neighbouring OH's proton.", "the_inhibitor's_fate": {"Ru(0001)": {"note": "These leave out a possible way of decomposing, which wasn't searched.", "r²SCAN+rVV10": ["stays", "stays", "stays"], "rev-vdW-DF2": ["stays", "stays", "stays"], "optB88-vdW": ["stays", "stays", "stays"]}, "Si₃N₄": {"r²SCAN+rVV10": ["stays", "stays", "stays"], "rev-vdW-DF2": ["stays", "stays", "stays"], "optB88-vdW": ["stays", "stays", "stays"], "HSE06-D3(BJ)": ["stays", "stays", "stays"], "ωB97M-V": ["stays", "stays", "stays"]}}, "log10_of_the_precursor's_uptake_on_Ru(0001)_over_that_on_Si₃N₄": {"without the inhibitor": {"r²SCAN+rVV10": [9.5, 8.9, 8.4], "rev-vdW-DF2": [10.6, 9.7, 9.1], "optB88-vdW": [6.8, 6.7, 6.5], "spread": [3.8, 3.0, 2.6]}}, "at_250_C": {"the inhibitor": "By r²SCAN+rVV10, on Ru(0001) the inhibitor stays, and on Si₃N₄ it stays. On Ru(0001) the layer may decompose far sooner than calculated, by a scission that wasn't searched. The film's own surface is like Ru(0001), so in this model further doses of the inhibitor would fare on the film as they do there.", "without the inhibitor": "By r²SCAN+rVV10, on Ru(0001) the precursor binds by 3.7 eV and stays, and is assumed to be taken up at every collision, which is an upper limit, as any barrier on its way in is left out. On Ru(0001) its bound state already has a bond far longer than in the gas, and so is partly reacted. On Si₃N₄ the precursor is taken up by reacting (N–H* + Ru(dmpd)₂ → N–Ru(dmpd)* + Hdmpd), at about 10^-5 s⁻¹. On Si₃N₄ part of that reaction's way has no calculated top, so the rate may be too high. Its calculated uptake is at least tenfold faster on Ru(0001) by all 3 methods."}}}